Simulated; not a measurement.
{"material": "amorphous Hf₄₇Si₃₁Zr₂₂ oxynitride with 33% N", "nominal_atomic_percent": {"Hf": 17.3, "N": 20.85, "O": 42.34, "Si": 11.41, "Zr": 8.1}, "how_its_cells_were_made": "The learned potential PET-MAD-S 1.6 cooled 6 melts of about 99 atoms (starting temperature 4200 to 4400 K) at 93 to 97 K/ps, with its pressure corrected to DFT's, to 45% of their starting temperature, and then to 300 K in a few ps. VASP, in r²SCAN+rVV10 without spin, then relaxed each glass's atoms and volume at 0 K. Springs kept the hot anions from pairing. So fast a quench leaves more disorder than a real glass has, and the composition may really crystallise or unmix.", "cell": "Number 3 of 6. One cell's values scatter about the glass's.", "atoms_in_the_cell": {"Hf": 17, "N": 20, "O": 42, "Si": 11, "Zr": 8}, "structure": {"method": "A learned potential's quench, last relaxed in r²SCAN+rVV10 by our DFT code.", "cubic_cell_side_angstrom": 10.624, "positions_angstrom": {"Hf": [[1.78, 3.37, 8.15], [4.18, 7.08, 3.51], [7.56, 5.87, 9.51], [6.54, 10.37, 9.22], [4.2, 3.64, 3.14], [4.58, 5.21, 0.15], [0.77, 0.54, 0.65], [4.83, 7.42, 7.99], [3.1, 0.34, 3.44], [3.56, 0.15, 8.53], [1.19, 7.66, 6.74], [7.23, 3.14, 1.52], [9.93, 3.32, 10.25], [2.85, 5.18, 5.69], [1.54, 5.1, 2.45], [6.43, 5.18, 5.31], [0.92, 8.28, 3.11]], "N": [[5.02, 9.47, 7.43], [9.68, 7.37, 6.98], [2.21, 3.78, 4.16], [0.71, 8.97, 5.14], [1.83, 9.75, 7.37], [1.11, 2.28, 10.09], [10.06, 0.47, 6.35], [2.66, 9.12, 2.65], [4.63, 1.33, 2.43], [4.88, 9.59, 10.24], [6.32, 1.55, 10.29], [10.14, 2.62, 4.28], [6.99, 9.02, 5.2], [1.8, 1.05, 5.01], [2.11, 9.98, 10.08], [3.46, 3.89, 7.09], [5.19, 3.49, 1.13], [0.07, 4.74, 8.81], [4.52, 5.26, 4.53], [7.94, 3.91, 10.35]], "O": [[8.02, 4.81, 7.85], [9.24, 10.6, 3.9], [3.61, 1.66, 10.49], [9.01, 7.83, 4.09], [3.07, 6.86, 7.09], [6.14, 3.56, 6.63], [0.91, 7.88, 8.92], [1.33, 7.02, 1.31], [7.78, 1.6, 5.35], [2.51, 3.4, 1.68], [4.84, 10.58, 4.8], [2.44, 1.56, 7.9], [6.39, 6.14, 0.64], [0.22, 4.65, 0.87], [3.68, 5.55, 2.04], [8.54, 4.75, 5.14], [7.35, 8.84, 2.41], [4.38, 8.17, 5.13], [8.89, 2.03, 8.52], [9.04, 6.87, 10.43], [0.95, 5.79, 6.1], [0.71, 3.26, 6.45], [3.84, 7.0, 9.91], [8.03, 10.24, 7.74], [8.59, 4.09, 2.51], [2.94, 4.18, 9.88], [10.56, 5.28, 3.57], [10.33, 10.43, 9.02], [9.53, 1.44, 0.83], [5.99, 6.45, 6.74], [1.75, 1.06, 2.17], [2.16, 6.69, 3.86], [7.38, 1.31, 2.46], [6.49, 6.72, 3.78], [6.59, 7.69, 9.17], [7.72, 9.74, 0.07], [5.11, 1.66, 7.81], [10.48, 9.53, 1.68], [5.7, 4.76, 9.12], [4.49, 2.38, 5.08], [4.84, 8.0, 1.82], [6.27, 3.45, 3.59]], "Si": [[5.37, 9.31, 5.71], [4.99, 1.79, 0.77], [1.06, 9.51, 8.86], [7.42, 8.05, 3.85], [1.16, 2.67, 4.93], [4.66, 2.81, 6.65], [2.51, 2.88, 0.17], [9.43, 4.17, 3.86], [1.08, 10.48, 5.95], [9.29, 1.26, 4.9], [9.33, 0.59, 7.93]], "Zr": [[0.24, 6.34, 10.24], [6.84, 3.08, 8.68], [9.76, 5.28, 6.89], [3.28, 8.58, 0.56], [6.41, 8.19, 0.62], [6.17, 1.43, 4.14], [9.04, 8.96, 5.85], [8.64, 10.46, 1.85]]}}, "density": {"method": "The volume that VASP's r²SCAN+rVV10 gave after the learned potential's quench.", "known_error": "It was 4% from the measured density (root mean square) in 45 oxide glasses and dense films.", "g_per_cm3": 6.96}, "thermal_conductivity": {"method": "Calculated by the harmonic theory of Allen and Feldman, in r²SCAN+rVV10 without spin, by our plane-wave PAW DFT code. That relaxed the cell's atoms again at its volume, to 0.003 eV/Å, and found its force constants by perturbation theory, at 500 eV and Γ. They were interpolated to 4×4×4 wavevectors, with the long-ranged forces of the Born charges. A mode's diffusivity sums its couplings to the others by the heat flux, and we gave that sum's delta function a Gaussian's standard deviation of 1.3 meV, which is four spacings of the lower half of the modes. The modes have Bose–Einstein statistics, and the structure is frozen at every temperature. Anharmonicity, the long free paths of sound waves, any electrons' heat and a film's interfaces are left out.", "known_error": "It usually reads low, and it failed its check on films. For about 55 bulk oxide glasses at room temperature, it gave a median 0.8 of the measured value, and 0.65 to 1.1 for eight in ten. About a quarter of those were measured as diffusivities, which we multiplied by our own heat capacities. For 19 oxide and nitride films the median was 0.8 too, but that range was 0.5 to 1.6, and it predicted the changes between one laboratory's films no better than assuming none. In–Zn and In–Ga–Zn oxides read 0.45 to 0.75, and no oxide of Hf or Zr could be checked. Other temperatures are nearly unchecked, and the cold values can be much lower still, as Si₃N₄'s was at 100 K.", "at_300_k_w_per_m_k": 0.721, "along_x_y_and_z_at_300_k_w_per_m_k": [0.748, 0.718, 0.698], "by_temperature_w_per_m_k": {"100 K": 0.342, "150 K": 0.477, "200 K": 0.582, "250 K": 0.662, "300 K": 0.721, "400 K": 0.8, "500 K": 0.845, "600 K": 0.874}}, "dielectric_response": {"method": "Perturbation theory in r²SCAN+rVV10 by our DFT code, on a shifted 2×2×2 mesh, with the ions' part from the harmonic modes at Γ. One soft mode can dominate that part in a cell.", "known_error": "These weren't themselves checked against measurements. In 356 oxide cells both constants were a median 2% above those of a method in VASP, whose static constant erred by about 25% against measured oxides. That one was 1.6 to 1.8 times too high for five of nine films with much La or Zr, and only 0.4 to 0.6 of the four highest measured constants, those of Nb₂O₅, SrTa₂O₆, LaLuO₃ and a bismuth borate.", "electronic_dielectric_constant": 4.78, "static_dielectric_constant": 21.2, "mean_born_charges_e": {"Hf": 4.92, "N": -2.93, "O": -2.47, "Si": 3.5, "Zr": 5.0}}, "run_times": ["r²SCAN+rVV10 relaxation, perturbation theory with a field and Allen–Feldman sums in our DFT code (98 atoms): 600 s on 16 vCPUs (AMD EPYC)."]}